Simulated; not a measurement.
{"formula": "Pb2Sb2O7", "space_group": "Ima2", "property": "phonon spectrum", "method": {"name": "harmonic phonons by finite displacements in r²SCAN", "program": "The DFT code for the forces and phonopy 4.13 for the interpolation, with our own scripts for the force constants and sums", "known_error": "In our tests of r²SCAN on insulators without moments, the highest optical frequency at Γ, without any longitudinal shift, was typically 1.3% from the measured one (91 crystals) and the entropy at 298 K 1.2% (62), with nine in ten within about 6 and 4%, but one soft polar mode was 30% too low."}, "notes": ["The force constants are from frozen waves at 5 distinct wavevectors, on a superlattice that is at least 15 Å across.", "The LO–TO splitting is from Born charges and ε∞ found by perturbation theory with r²SCAN.", "The optical frequencies at Γ are without the shift of the longitudinal modes.", "The sums over the modes are given whether or not the crystal survives to each temperature, and leave out anharmonicity and thermal expansion.", "An instability between the calculated wavevectors could be missed, as could a weak one to a uniform strain.", "The Debye temperature is that of a Debye spectrum with the same mean frequency, and can lie far from the usual one, which rests on the sound waves.", "The dispersion's lines are in the reciprocal axes of the conventional cell, and run from Γ up to the wave that doubles the primitive cell. A point with * is interpolated, which is least sure for the lowest branches, and can make a real mode imaginary. At ζ = 0 the longitudinal modes have their shift for that direction.", "Wavevectors q are in the reciprocal axes of the conventional cell. After ≡ comes the shortest equivalent one.", "The vibrations are calculated without spin–orbit coupling, which can shift them with such heavy atoms.", "The remaining notes are on the crystal's structure and ground state.", "The gap in r²SCAN is typically 20 to 30% too narrow, by our tests."], "values": {"has_imaginary_modes": false, "highest_frequency_cm-1": 771, "optical_frequencies_at_gamma_cm-1": [45, 46, 50, 53, 66, 69, 73, 74, 83, 84, 90, 104, 114, 149, 152, 154, 156, 168, 180, 181, 195, 208, 217, 226, 236, 239, 252, 270, 278, 296, 296, 303, 313, 317, 332, 336, 336, 340, 351, 356, 359, 367, 396, 398, 428, 428, 431, 449, 453, 541, 545, 564, 602, 602, 624, 632, 633, 649, 660, 699, 730, 757, 757], "highest_longitudinal_frequency_at_gamma_cm-1": 758, "frequencies_at_zone_boundary_cm-1": {"q = (1/2, 1/2, 0)": [33, 41, 46, 51, 54, 58, 62, 68, 71, 76, 89, 91, 98, 104, 124, 134, 146, 151, 164, 170, 179, 186, 193, 195, 197, 213, 220, 236, 242, 270, 278, 282, 296, 303, 305, 316, 326, 328, 336, 338, 347, 349, 356, 364, 370, 386, 396, 419, 430, 440, 450, 471, 521, 541, 557, 597, 603, 633, 639, 646, 683, 684, 692, 750, 752, 766], "q = (0, 1/2, 1/2)": [39, 39, 47, 50, 59, 62, 65, 73, 76, 91, 98, 103, 110, 116, 116, 122, 150, 155, 158, 166, 181, 188, 190, 193, 214, 220, 223, 241, 251, 258, 263, 289, 292, 294, 303, 304, 313, 325, 328, 348, 349, 357, 359, 368, 382, 392, 395, 405, 438, 444, 446, 477, 516, 545, 570, 581, 600, 625, 646, 660, 667, 678, 704, 732, 760, 767], "q = (1/2, 0, 1/2)": [41, 41, 50, 50, 58, 58, 68, 68, 82, 82, 90, 90, 107, 107, 133, 133, 157, 157, 166, 166, 178, 178, 195, 195, 208, 208, 237, 237, 242, 242, 275, 275, 303, 303, 309, 309, 322, 322, 329, 329, 339, 339, 362, 362, 391, 391, 417, 417, 436, 436, 465, 465, 563, 563, 579, 579, 610, 610, 624, 624, 668, 668, 724, 724, 764, 764], "q = (0, 0, 1) ≡ (1, 0, 0)": [41, 47, 49, 50, 59, 63, 64, 66, 70, 85, 93, 103, 116, 121, 142, 146, 152, 153, 169, 172, 181, 182, 192, 194, 202, 214, 219, 243, 244, 270, 271, 283, 286, 298, 313, 314, 319, 326, 335, 336, 341, 353, 356, 359, 386, 396, 404, 405, 426, 427, 448, 478, 562, 563, 574, 585, 594, 611, 627, 627, 644, 681, 731, 746, 747, 770]}, "dispersion_cm-1": {"(ζ, 0, 0)": {"ζ = 0": [0, 0, 0, 46, 46, 50, 53, 69, 73, 74, 82, 84, 87, 90, 104, 114, 149, 152, 154, 164, 168, 180, 185, 195, 208, 217, 226, 236, 252, 265, 270, 278, 296, 303, 311, 317, 332, 336, 336, 340, 351, 354, 356, 359, 394, 398, 428, 428, 428, 431, 449, 453, 541, 545, 564, 602, 603, 624, 633, 649, 660, 699, 713, 730, 757, 757], "ζ = 1/2*": [38, 39, 47, 48, 54, 56, 64, 65, 69, 75, 86, 87, 105, 114, 121, 127, 142, 147, 160, 166, 174, 176, 188, 206, 215, 220, 231, 234, 253, 259, 266, 281, 287, 300, 310, 314, 319, 330, 334, 347, 348, 349, 357, 357, 393, 397, 412, 417, 425, 430, 452, 466, 554, 561, 561, 587, 598, 627, 633, 641, 643, 691, 722, 739, 753, 764], "ζ = 1": [41, 47, 49, 50, 59, 63, 64, 66, 70, 85, 93, 103, 116, 121, 142, 146, 152, 153, 169, 172, 181, 182, 192, 194, 202, 214, 219, 243, 244, 270, 271, 283, 286, 298, 313, 314, 319, 326, 335, 336, 341, 353, 356, 359, 386, 396, 404, 405, 426, 427, 448, 478, 562, 563, 574, 585, 594, 611, 627, 627, 644, 681, 731, 746, 747, 770]}, "(0, ζ, 0)": {"ζ = 0": [0, 0, 0, 45, 46, 50, 53, 66, 69, 73, 74, 83, 90, 92, 113, 114, 152, 154, 156, 162, 168, 180, 181, 195, 208, 217, 226, 239, 252, 252, 273, 278, 296, 296, 313, 317, 319, 332, 336, 340, 347, 351, 356, 359, 367, 396, 419, 428, 431, 449, 453, 460, 541, 545, 564, 602, 624, 632, 633, 639, 660, 699, 708, 730, 757, 758], "ζ = 1/2*": [35, 40, 43, 50, 54, 55, 67, 69, 74, 78, 95, 101, 110, 112, 122, 123, 126, 157, 169, 171, 174, 174, 189, 200, 205, 216, 222, 224, 246, 273, 277, 284, 289, 303, 312, 315, 324, 332, 332, 344, 346, 354, 355, 359, 360, 385, 400, 417, 440, 441, 444, 475, 519, 554, 564, 569, 604, 616, 648, 658, 675, 688, 711, 738, 754, 766], "ζ = 1": [41, 47, 49, 50, 59, 63, 64, 66, 70, 85, 93, 103, 116, 121, 142, 146, 152, 153, 169, 172, 181, 182, 192, 194, 202, 214, 219, 243, 244, 270, 271, 283, 286, 298, 313, 314, 319, 326, 335, 336, 341, 353, 356, 359, 386, 396, 404, 405, 426, 427, 448, 478, 562, 563, 574, 585, 594, 611, 627, 627, 644, 681, 731, 746, 747, 770]}, "(0, 0, ζ)": {"ζ = 0": [0, 0, 0, 45, 46, 50, 53, 66, 69, 73, 74, 83, 84, 104, 108, 114, 149, 152, 154, 156, 168, 180, 181, 195, 217, 221, 226, 236, 239, 262, 270, 289, 296, 303, 310, 313, 319, 332, 336, 336, 340, 351, 356, 367, 396, 398, 419, 428, 431, 449, 452, 487, 541, 545, 564, 602, 602, 631, 632, 649, 660, 688, 703, 730, 757, 758], "ζ = 1/2*": [40, 42, 50, 51, 55, 55, 63, 64, 77, 88, 90, 91, 112, 122, 126, 127, 136, 155, 169, 170, 170, 186, 188, 200, 218, 223, 230, 234, 245, 256, 260, 286, 293, 298, 302, 305, 316, 325, 329, 331, 337, 351, 356, 376, 380, 397, 406, 427, 434, 442, 449, 484, 554, 559, 579, 583, 609, 622, 625, 647, 647, 649, 725, 734, 754, 770], "ζ = 1": [41, 47, 49, 50, 59, 63, 64, 66, 70, 85, 93, 103, 116, 121, 142, 146, 152, 153, 169, 172, 181, 182, 192, 194, 202, 214, 219, 243, 244, 270, 271, 283, 286, 298, 313, 314, 319, 326, 335, 336, 341, 353, 356, 359, 386, 396, 404, 405, 426, 427, 448, 478, 562, 563, 574, 585, 594, 611, 627, 627, 644, 681, 731, 746, 747, 770]}}, "density_of_states": {"bin_width_cm-1": 40, "percent_of_modes": [2, 12, 7, 7, 7, 7, 5, 8, 9, 5, 5, 4, 0, 3, 3, 4, 4, 2, 3, 2]}, "mean_frequency_cm-1": 317, "mean_frequency_by_element_cm-1": {"Pb": 76, "Sb": 233, "O": 411}, "debye_temperature_of_the_mean_frequency_K": 609, "widest_gap_cm-1": 29, "branch_groups": [{"branches": 52, "range_cm-1": [0, 487], "kinetic_energy_percent": {"O": 55, "Pb": 23, "Sb": 22}}, {"branches": 14, "range_cm-1": [516, 771], "kinetic_energy_percent": {"O": 96}}], "zero_point_energy_meV_per_atom": 59.0, "vibrational_free_energy_meV_per_atom": {"50 K": 58, "100 K": 56, "200 K": 43, "298 K": 22, "600 K": -80, "1000 K": -272}, "vibrational_entropy_J_per_K_mol_atoms": {"50 K": 3.0, "100 K": 7.9, "200 K": 17.0, "298 K": 24.2, "600 K": 39.5, "1000 K": 51.8}, "isochoric_heat_capacity_J_per_K_mol_atoms": {"50 K": 4.8, "100 K": 9.7, "200 K": 16.4, "298 K": 19.9, "600 K": 23.4, "1000 K": 24.3}, "isochoric_specific_heat_at_298_K_J_per_g_K": 0.284, "mean_on_site_force_constant_N_per_m": {"Pb": 95, "Sb": 520, "O": 192}, "rms_displacement_along_one_axis_at_298_K_Å": {"Pb": 0.101, "Sb": 0.059, "O": 0.091}, "rms_displacement_along_one_axis_at_0_K_Å": {"Pb": 0.036, "Sb": 0.029, "O": 0.059}, "rms_displacement_by_axis_at_298_K_Å": {"Pb": {"a": 0.103, "b": 0.107, "c": 0.092}, "Sb": {"a": 0.058, "b": 0.062, "c": 0.056}, "O": {"a": 0.096, "b": 0.092, "c": 0.086}}}, "measured": ["Measured on Pb2Sb2O7 (phase not stated): heat capacity 215 J/(mol K) (298.15 K).", "Measured on Pb2Sb2O7 (phase not stated): heat capacity 215 J/(mol K), or 19.5 J/(K·mol of atoms) (298.15 K)."], "structure": {"cell": {"a": 10.47, "b": 7.903, "c": 7.505}, "sites": [["Pb", "4a", 0, 0, 0], ["Pb", "4b", 0.25, 0.2072, 0.2797], ["Sb", "4a", 0, 0, 0.5134], ["Sb", "4b", 0.25, 0.7477, 0.2613], ["O", "4b", 0.25, 0.6587, 0.5122], ["O", "8c", 0.0891, 0.2136, 0.5063], ["O", "8c", 0.1159, 0.577, 0.2132], ["O", "8c", 0.1215, 0.572, 0.8142]], "relaxed_in": "r²SCAN", "starting_structure": "a calculated one from the Materials Project"}, "ground_state": {"method": "r²SCAN", "program": "dft", "energy_above_hull_meV_per_atom": 4, "magnetic_order": "none"}, "notes_on_the_results": {"notes": ["The zone's boundary is listed only where a wave doubles the cell. The softest mode there has 79% of its kinetic energy on Pb and 13% on Sb. Pb moves furthest."]}, "run_times": {"this_property": ["r²SCAN single point (22 atoms, 4×4×4 k-mesh): 33 s on 4 vCPUs (Intel Xeon).", "r²SCAN single point, 159 runs: from 6 s (22 atoms, 4×4×4 k-mesh) to 79 s (44 atoms, 32 k-points) on 16 vCPUs, summing to 89 min.", "r²SCAN DFPT permittivity and Born charges with their ground state (22 atoms, 48 k-points, further k-points of its own for the field's response): 50 s on 4 vCPUs (Intel Xeon 6975P-C).", "phonopy, phonon spectrum and thermal properties from given force constants (22 atoms): 7 s on 4 vCPUs (AMD EPYC).", "phonopy, phonon density of states from given force constants (22 atoms): 4 s on 4 vCPUs (AMD EPYC).", "phonopy, phonon dispersion from given force constants (22 atoms): 2 s on 4 vCPUs (AMD EPYC).", "Together these used 24 vCPU-hours."]}}